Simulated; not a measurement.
{"series": "Permittivity and gap: rutile TiO₂, as a (100) film strained 50% of the way to the lattice of an electrode", "what_changes": "the electrode", "about": "These values are gathered from the members' own records, and the series may have further members that aren't given here. A pair of members is compared in the methods that have both. The methods disagree on it if two put it in opposite orders, each by more than any stated margin, and it's otherwise too close to tell if one is within that margin. Signs are counted likewise. A percentage is null where the mean size is within the margin. Agreement between methods doesn't show that they're right.", "quantities": [{"quantity": "1000 over the static permittivity normal to the film", "methods_and_checks": ["DFT in VASP at 0 K, in small ordered cells, from structures that the learned potential PET-MAD proposed. Each functional has its own relaxations. A ferroelectric cell's permittivity is that of one frozen domain. So a dopant or strain that makes it more polar can lower it here, and yet raise it at room temperature, by bringing the Curie point nearer. No such permittivity has a check against measurements. Of the checks against measurements that bear on such cells, r²SCAN+rVV10 passed 1 and missed 3, as the members' records say. Undoped rutile TiO₂ is much too soft here. Its permittivity in r²SCAN+rVV10 is about 270 along a and 440 along c, against a measured 90 and 167 at room temperature, and 115 and 251 at 4 K (Samara and Peercy). So it probably turns polar too readily with strain or dopants. In PBEsol even the stress-free crystal distorts, by its vibration at (½, ½, ¼), which the real one doesn't."], "members": [{"member": "IrO₂", "note": "By formal charges, its ions' shifts give a polarisation in µC/cm² of 22.9 in r²SCAN+rVV10, 29.8 in PBEsol and 21.5 in the LDA. Its own record lists a doubt.", "r²SCAN+rVV10": 5.5, "PBEsol": 7.7}, {"member": "MoO₂", "note": "Its own record lists a doubt.", "r²SCAN+rVV10": 6.0, "PBEsol": 6.7}, {"member": "RhO₂", "note": "By formal charges, its ions' shifts give a polarisation in µC/cm² of 10.4 in r²SCAN+rVV10, 21.6 in PBEsol and 0 in the LDA. Its own record lists a doubt.", "r²SCAN+rVV10": 2.8, "PBEsol": 5.0}, {"member": "RuO₂", "note": "By formal charges, its ions' shifts give a polarisation in µC/cm² of 14.7 in r²SCAN+rVV10, 23.3 in PBEsol and 9 in the LDA. Its own record lists a doubt.", "r²SCAN+rVV10": 3.5, "PBEsol": 5.5}, {"member": "SnO₂", "note": "By formal charges, its ions' shifts give a polarisation in µC/cm² of 31.3 in r²SCAN+rVV10, 38.3 in PBEsol and 31.8 in the LDA. Its own record lists a doubt.", "r²SCAN+rVV10": 9.1, "PBEsol": 12.2}, {"member": "WO₂", "note": "Its own record lists a doubt.", "r²SCAN+rVV10": 6.1, "PBEsol": 7.3}], "agreement": {"margin": 0.3, "all methods": {"on_each_member's_sign": {"agree": 6, "disagree": 0}, "on_each_pair's_order": {"agree": 12, "disagree": 2, "too_close_to_tell": 1}}, "PBEsol against r²SCAN+rVV10": {"on_each_member's_sign": {"agree": 6, "disagree": 0}, "on_each_pair's_order": {"agree": 12, "disagree": 2, "too_close_to_tell": 1}, "mean_difference": 1.9, "mean_absolute_difference_as_percent_of_the_mean_size": 34.5, "mean_absolute_difference_in_changes_between_members_as_percent_of_their_mean_size": 38.2}}}, {"quantity": "1000 over the mean static permittivity"}, {"quantity": "the permittivity between fields of ±1 MV/cm normal to the film", "methods_and_checks": ["DFT in VASP at 0 K, in small ordered cells, from structures that the learned potential PET-MAD proposed. Each functional has its own relaxations. Of the checks against measurements that bear on such cells, r²SCAN+rVV10 passed none and missed 1, as the members' records say."], "members": [{"member": "IrO₂", "note": "Its own record lists a doubt.", "r²SCAN+rVV10": 220.0, "PBEsol": 136.0}, {"member": "MoO₂", "note": "Its own record lists a doubt.", "r²SCAN+rVV10": 153.0, "PBEsol": 195.0}, {"member": "RhO₂", "note": "Its own record lists a doubt.", "r²SCAN+rVV10": 292.0, "PBEsol": 362.0}, {"member": "RuO₂", "note": "Its own record lists a doubt.", "r²SCAN+rVV10": 305.0, "PBEsol": 373.0}, {"member": "SnO₂", "note": "Its own record lists a doubt.", "r²SCAN+rVV10": 114.0, "PBEsol": 81.8}, {"member": "WO₂", "note": "Its own record lists a doubt.", "r²SCAN+rVV10": 150.0, "PBEsol": 194.0}], "agreement": {"margin": 7.7, "all methods": {"on_each_member's_sign": {"agree": 6, "disagree": 0}, "on_each_pair's_order": {"agree": 12, "disagree": 2, "too_close_to_tell": 1}}, "PBEsol against r²SCAN+rVV10": {"on_each_member's_sign": {"agree": 6, "disagree": 0}, "on_each_pair's_order": {"agree": 12, "disagree": 2, "too_close_to_tell": 1}, "mean_difference": 18.0, "mean_absolute_difference_as_percent_of_the_mean_size": 27.6, "mean_absolute_difference_in_changes_between_members_as_percent_of_their_mean_size": 74.1}}}, {"quantity": "the gap, in eV", "methods_and_checks": ["DFT in VASP at 0 K, in small ordered cells, from structures that the learned potential PET-MAD proposed. Each functional has its own relaxations, but for the hybrids and any G₀W₀, which are on the r²SCAN+rVV10 structures. Of the checks against measurements that bear on such cells, HSE06 passed 1 and missed none, as the members' records say."], "members": [{"member": "IrO₂", "note": "Its own record lists a doubt.", "r²SCAN+rVV10": 2.32, "PBEsol": 2.03, "HSE06": 3.5, "dielectric-dependent hybrid": 3.1}, {"member": "MoO₂", "note": "Its own record lists a doubt.", "r²SCAN+rVV10": 2.33, "PBEsol": 1.98, "HSE06": 3.5, "dielectric-dependent hybrid": 3.13}, {"member": "RhO₂", "note": "Its own record lists a doubt.", "r²SCAN+rVV10": 2.23, "PBEsol": 1.94, "HSE06": 3.42, "dielectric-dependent hybrid": 2.99, "G₀W₀": 3.6}, {"member": "RuO₂", "note": "Its own record lists a doubt.", "r²SCAN+rVV10": 2.25, "PBEsol": 1.96, "HSE06": 3.44, "dielectric-dependent hybrid": 3.02}, {"member": "SnO₂", "note": "Its own record lists a doubt.", "r²SCAN+rVV10": 2.39, "PBEsol": 2.07, "HSE06": 3.56, "dielectric-dependent hybrid": 3.2}, {"member": "WO₂", "note": "Its own record lists a doubt.", "r²SCAN+rVV10": 2.34, "PBEsol": 2.01, "HSE06": 3.51, "dielectric-dependent hybrid": 3.15}], "agreement": {"margin": 0.02, "all methods": {"on_each_member's_sign": {"agree": 6, "disagree": 0}, "on_each_pair's_order": {"agree": 10, "disagree": 1, "too_close_to_tell": 4}}, "PBEsol against r²SCAN+rVV10": {"on_each_member's_sign": {"agree": 6, "disagree": 0}, "on_each_pair's_order": {"agree": 10, "disagree": 0, "too_close_to_tell": 5}, "mean_difference": -0.312, "mean_absolute_difference_as_percent_of_the_mean_size": 13.5, "mean_absolute_difference_in_changes_between_members_as_percent_of_their_mean_size": 41.7}, "HSE06 against r²SCAN+rVV10": {"on_each_member's_sign": {"agree": 6, "disagree": 0}, "on_each_pair's_order": {"agree": 11, "disagree": 0, "too_close_to_tell": 4}, "mean_difference": 1.18, "mean_absolute_difference_as_percent_of_the_mean_size": 51.0, "mean_absolute_difference_in_changes_between_members_as_percent_of_their_mean_size": 15.7}, "dielectric-dependent hybrid against r²SCAN+rVV10": {"on_each_member's_sign": {"agree": 6, "disagree": 0}, "on_each_pair's_order": {"agree": 11, "disagree": 0, "too_close_to_tell": 4}, "mean_difference": 0.788, "mean_absolute_difference_as_percent_of_the_mean_size": 34.1, "mean_absolute_difference_in_changes_between_members_as_percent_of_their_mean_size": 36.1}}}]}